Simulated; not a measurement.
{"formula": "Y3WO7", "space_group": "Cmcm", "property": "orbital make-up of the electronic states", "method": {"name": "r²SCAN+U (U = 3 eV on W), with Löwdin's projections of the states", "program": "our DFT code", "known_error": "In our tests on eleven compounds of Cr to Ni, VASP's U, which acts on other orbitals than our DFT code's, gave the d states 1 to 9 points more of the valence edge, in one made the lowest empty state another band's, and moved the d states' centre up by up to 0.4 eV and the anion's p down by up to 0.6 in the five where those were compared, while another choice of orbitals often changes a share by 10 to 60% of itself."}, "notes": ["Our DFT code projects the states on free atoms' orbitals, made orthogonal by Löwdin's method, and our own script averages over energy, so counts and shares are approximate.", "A shell's centre is the mean energy of the middle 80% of its filled states, over all its element's atoms, and its marks are the means around their 10% and 90% points. Its count includes its share of the bonds, so a formally empty shell has one too.", "What a shell has below the lowest energy that is counted, as in the 2s bands of N, O and F, is left out, so its count can be short.", "Energies are from the valence-band top, and states are counted down to −12 eV. A shell may have gaps between its marks, so its centre is a mean and needn't be a level. Weight in a distant band can pull a mark far out, and the centre too.", "The U lowers the filled states of the shell that it acts on and raises the empty ones, so these figures depend on its size.", "The shares of the highest filled and the lowest empty state are means over any states that are degenerate with them. Those within 0.3 eV can differ, since a flatter band nearby can outweigh that state.", "The rest of the states lies in shells that aren't named, such as most elements' outer s, or in no orbital, as between the atoms. Most metals' empty p shells aren't projected on, so their neighbours' counts and shares take in part of that weight.", "The d shell of Y is wide enough to take in part of the neighbours' states, so its weight in the filled states can be too high.", "These states are calculated without spin–orbit coupling, which would split W 5d.", "The remaining notes are on the crystal's structure and ground state.", "The gap in r²SCAN+U may be too narrow, but a U on Mo or W can also open a gap in a crystal that is really a metal.", "The magnetic orders were compared without spin–orbit coupling, which is strong on W, and can change which is lowest.", "r²SCAN+U can choose the wrong magnetic order, or give one to a crystal that really has none.", "A U can give moments to a compound with one d electron that really has none, as it does the metal SrVO₃, and VO₂, whose ions really pair."], "caution": "The crystal's structure or ground state is in some doubt; see the notes after the results.", "values": {"filled_shells": {"Y 4d": {"electrons_per_atom": 1.1, "centre_eV": -4.15, "lower_mark_eV": -6.0, "upper_mark_eV": -2.6}, "W 5d": {"electrons_per_atom": 3.2, "centre_eV": -5.11, "lower_mark_eV": -7.0, "upper_mark_eV": -0.5}, "O 2p": {"electrons_per_atom": 4.9, "centre_eV": -3.78, "lower_mark_eV": -6.0, "upper_mark_eV": -2.2}}, "shares_within_0.3_eV_of_the_valence_band_top_percent": {"W 5d": 51, "O 2p": 42, "Y 4d": 3, "the rest": 5}, "shares_within_0.3_eV_of_the_conduction_band_bottom_percent": {"W 5d": 75, "O 2p": 19, "Y 4d": 5, "the rest": 1}, "shares_of_the_highest_filled_state_percent": {"O 2p": 46, "W 5d": 46, "Y 4d": 2, "the rest": 6}, "shares_of_the_lowest_empty_state_percent": {"W 5d": 79, "O 2p": 13, "Y 4d": 8, "the rest": 1}, "other_spins_edge_below_the_valence_band_top_eV": 1.59, "other_spins_edge_above_the_conduction_band_bottom_eV": 0.44, "top_and_bottom_have_opposite_spins": false}, "structure": {"cell": {"a": 7.408, "b": 10.46, "c": 7.417}, "sites": [["Y", "4a", 0, 0, 0], ["Y", "8g", 0.2332, 0.2659, 0.25], ["W", "4b", 0, 0.5, 0], ["O", "4c", 0, 0.136, 0.25], ["O", "4c", 0, 0.4264, 0.25], ["O", "4c", 0, 0.8688, 0.25], ["O", "16h", 0.198, 0.3773, 0.5286]], "relaxed_in": "r²SCAN+U (U = 3 eV on W)", "starting_structure": "a calculated one from the Alexandria database"}, "ground_state": {"method": "r²SCAN+U", "program": "our DFT code", "energy_above_hull_meV_per_atom": 15, "magnetic_order": "ferromagnetic", "kind_of_order_is_decided_in_this_method": false}, "notes_on_the_results": {"notes": ["The remaining notes are on the crystal's structure and ground state.", "The crystal's relaxation began in space group C222_1 with 22 atoms in the primitive cell, and ended within 0.03 Å of the higher symmetry of space group Cmcm.", "The lowest calculated mixture of competing phases rests on the fitted energy of W, with which that metal's compounds are usually off by 0.1 eV for each of its atoms, and seldom by over 0.3. Alloys and other metal-rich compounds of W are left out in r²SCAN+U, and one of them might lower the mixture.", "The magnetic order is undecided, since the lowest states are too close to rank with confidence.", "The gap depends on the order: in r²SCAN+U and on the same k-points, another state, with opposed spins and no net moment, has a gap that is 0.16 eV wider.", "The electrons with a U may settle in several states, and this is the lowest that a search found in this cell."]}, "run_times": {"this_property": ["Our DFT code, r²SCAN+U single point with density of states (22 atoms, 4×4×4 k-mesh, 648-point k-mesh for the density of states, spin-polarised): 2.6 min on 16 vCPUs (Intel Xeon)."]}}